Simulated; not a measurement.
{"formula": "Y2RhZn", "space_group": "Amm2", "property": "Bader charges", "method": {"name": "r²SCAN, with Bader's analysis of the density", "program": "our DFT code", "known_error": "In our tests on over 100 crystals, our DFT code's and VASP's mean charges of an element differed by 0.01 e in the median, and by about 0.3 e at most, in perchlorates, where our DFT code's match a calculation with all the electrons."}, "notes": ["A Bader charge is not an oxidation state: in a salt it's usually smaller, and in an alloy it also counts how the atoms share the space.", "Our own script averages the atoms' charges, and gives any maximum of the density on a bond between two like atoms of a non-metal or metalloid to those atoms.", "Electrons between the atoms, as in an electride, count as an atom's unless the density has a maximum there."], "values": {"mean_charges_e": {"Y": 1.55, "Rh": -1.97, "Zn": -1.12}, "mean_basin_volumes_Å3": {"Y": 17.2, "Rh": 30.3, "Zn": 24.3}}, "structure": {"cell": {"a": 4.332, "b": 3.866, "c": 10.635}, "sites": [["Y", "2a", 0, 0, 0], ["Y", "2b", 0.5, 0, 0.2788], ["Rh", "2a", 0, 0, 0.7124], ["Zn", "2b", 0.5, 0, 0.5688]], "relaxed_in": "r²SCAN", "starting_structure": "a calculated one from the Alexandria database"}, "ground_state": {"method": "r²SCAN", "program": "our DFT code", "energy_above_hull_meV_per_atom": 26, "magnetic_order": "none"}, "notes_on_the_results": {"notes": ["The remaining notes are on the crystal's structure and ground state.", "Another structure of this formula, one from Alexandria in space group P2_1/m, lies 17 meV per atom below the crystal."]}, "run_times": {"this_property": ["Our DFT code, r²SCAN single point with Bader charges (4 atoms, 2,352 k-points): 67 s on 4 vCPUs (Intel Xeon)."]}}